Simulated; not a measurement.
{"formula": "Y5Ga2Bi2", "space_group": "Cmce", "property": "plasma frequency and Fermi velocity", "method": {"name": "r²SCAN+rVV10", "program": "The DFT code and BoltzTraP2 26.3.1", "known_error": "In our tests on 28 metals, its plasma frequencies missed the measured ones by 13% in the median and were mostly too high, most of all in the magnets Fe and FeSn, at 1.7 and 2.6 times the measured."}, "notes": ["BoltzTraP2 interpolated the bands from 630 irreducible k-points. The sums over the Fermi surface are at 300 K, without spin–orbit coupling. The plasma frequency is Drude's, unscreened. All electrons are taken to have one mean free path λ, which isn't calculated. Correlations that make electrons heavier are left out.", "These are the figures of the magnetic order that is given, and can change much with that order."], "caution": "Some of these results are doubtful; see the notes after them.", "structure": {"cell": {"a": 15.442, "b": 7.972, "c": 7.979}, "sites": [["Y", "4a", 0, 0, 0], ["Y", "16g", 0.1265, 0.1688, 0.3319], ["Ga", "8f", 0, 0.1253, 0.6243], ["Bi", "8d", 0.207, 0, 0]], "relaxed_in": "r²SCAN+rVV10", "starting_structure": "a calculated one from the Alexandria database"}, "values": {"plasma_frequency_eV": 1.06, "rms_fermi_velocity_1e5_m_per_s": 2.07, "resistivity_times_mean_free_path_1e-16_ohm_m2": 99.9, "lowest_plasma_frequency_eV": 0.63, "highest_plasma_frequency_eV": 1.27, "resistivity_times_mean_free_path_along_best_axis_1e-16_ohm_m2": 70.8, "resistivity_times_mean_free_path_along_worst_axis_1e-16_ohm_m2": 238, "spin_polarisation_of_current_percent": 83}, "ground_state": {"method": "r²SCAN+rVV10", "program": "dft", "energy_above_hull_meV_per_atom": 0, "magnetic_order": "ferromagnetic", "kind_of_order_is_decided_in_this_method": false}, "notes_on_the_results": {"notes": ["The plasma frequency is 1.27 eV along c, 1.17 along b and 0.63 along a, with a root mean square of 1.06.", "The resistivity times λ is 70.8 × 10⁻¹⁶ Ω m² along c, 85.5 along b and 238 along a, with a harmonic mean of 99.9.", "The mean plasma frequency is 1.02 eV for the majority spin and 0.31 eV for the minority spin, which add in squares. In these sums the two spins have 0.25 and 0.02 states per eV and atom, with root-mean-square velocities of 2.07 and 2.10 × 10⁵ m/s. With one relaxation time, the current's spin polarisation is 83%, in favour of the majority spin.", "In this method it has few carriers, whose number rests on a slight overlap of the bands, so these figures are only rough.", "The remaining notes are on the crystal's structure and ground state.", "The magnetic order is undecided, since a rougher run with opposed spins, which are slight within the atomic spheres, ended near or below parallel spins and wasn't followed up. DFT often gives a metal weak moments that the real one lacks, so this one's may not be real."]}, "run_times": {"this_property": ["r²SCAN+rVV10 single point with band energies, 7 runs (18 atoms, 200 k-points, spin-polarised): from 49 s (bands at 36 k-points) to 3.2 min (bands at 630 k-points) on 16 vCPUs (AMD EPYC), summing to 13 min.", "BoltzTraP2, band interpolation and Boltzmann transport, 4 runs (18 atoms, 16 bands): from 3 s (36 irreducible k-points) to 7 s (630 irreducible k-points) on 4 vCPUs (Intel Xeon), summing to 18 s.", "Together these used 3.5 vCPU-hours."]}}